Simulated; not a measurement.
{"formula": "SmSnF7", "space_group": "P2_1/c", "property": "Bader charges", "method": {"name": "r²SCAN, with Bader's analysis of the density", "program": "our DFT code", "known_error": "In our tests on ten compounds of lanthanides with 4f in the core, our DFT code's charge on the lanthanide was 0.03 to 0.08 e higher than VASP's, and no other element's differed by more."}, "notes": ["A Bader charge is not an oxidation state: in a salt it's usually smaller, and in an alloy it also counts how the atoms share the space.", "Our own script averages the atoms' charges, and gives any maximum of the density on a bond between two like atoms of a non-metal or metalloid to those atoms.", "The values leave out spin–orbit coupling.", "The remaining notes are on the crystal's structure and ground state.", "Sm is calculated as trivalent, with its 4f electrons held in the core, so their moment and levels are left out. Its PAW file is pslibrary's, regenerated with an added f projector that was set by agreement with VASP.", "Sm's empty 4f level may really lie below the conduction band, and narrow the gap.", "The gap in r²SCAN is usually too narrow, unless a real 4f level lies inside it.", "The ground state's values with spin–orbit coupling are our DFT code's without it, plus the changes that VASP finds in r²SCAN, since our DFT code can't add it with our PAW files that hold 4f electrons in the core."], "caution": "The crystal's structure or ground state is in some doubt; see the notes after the results.", "structure": {"cell": {"a": 9.046, "b": 5.63, "c": 12.172, "beta": 117.96}, "sites": [["Sm", "4e", 0.1877, 0.2413, 0.265], ["Sn", "4e", 0.2726, 0.7445, 0.0425], ["F", "4e", 0.027, 0.7394, 0.9464], ["F", "4e", 0.035, 0.5935, 0.7316], ["F", "4e", 0.2572, 0.5483, 0.1713], ["F", "4e", 0.2708, 0.0255, 0.1382], ["F", "4e", 0.2814, 0.0487, 0.4563], ["F", "4e", 0.2893, 0.5515, 0.4175], ["F", "4e", 0.4822, 0.231, 0.3611]], "relaxed_in": "r²SCAN", "starting_structure": "a calculated one from the Materials Project"}, "values": {"mean_charges_e": {"Sm": 2.45, "Sn": 2.88, "F": -0.76}, "mean_basin_volumes_Å3": {"Sm": 14.5, "Sn": 9.2, "F": 15.4}}, "ground_state": {"method": "r²SCAN", "program": "our DFT code", "energy_above_hull_meV_per_atom": 0, "magnetic_order_without_4f_moments": "none"}, "notes_on_the_results": {"notes": ["The basins leave out 4% of the cell, where the density is under 0.001 electrons per bohr³.", "The remaining notes are on the crystal's structure and ground state.", "Learned potentials relaxed some other structures of this formula and put them higher, and DFT didn't calculate them, so one may still be lower."]}, "run_times": {"this_property": ["Our DFT code, r²SCAN single point with Bader charges (36 atoms, 72 k-points): 25 s on 16 vCPUs (AMD EPYC)."]}}